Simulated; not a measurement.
{"formula": "Hf3Zr3MnSn2", "space_group": "P-62m", "property": "relaxed structure and formation energy", "method": {"name": "r²SCAN", "program": "dft", "known_error": "On magnetic metals in our tests, it missed measured formation enthalpies by 0.08 eV per atom and volumes by 2% on average. Its competing phases and elements may have used any of our builds. Put on one zero, their energies agreed within 0.13 meV per atom in nine of ten, but about one magnetic run in fifty ended in another state."}, "notes": ["A learned potential took the relaxation's first steps, and DFT finished it. No distortion of lower symmetry was looked for, except any that an order of spins or orbitals brings, so the crystal may be unstable against one.", "The values with spin–orbit coupling rest on a further run, with no atom moved and the spins started along c. All the others leave it out.", "The hull is built from a list of measured and predicted phases of these elements, in the same method. Most of those were relaxed by a learned potential and then loosely by DFT, which in a few left the potential's cell as it was.", "In our tests the cohesive energies of 22 transition metals missed by 0.4 eV per atom on average, and a compound carries its elements' errors in proportion.", "The states at the Fermi level are averaged over about 0.1 eV.", "Our list of phases has no other structure of this formula, so none was compared.", "r²SCAN puts grey tin, the reference for Sn, about 0.1 eV per atom too far below white tin, the metal (against the real difference in Mehl et al., arXiv:2010.07168). So a metal's formation energy can be about 0.1 eV too high for each Sn atom, as our fit to measured intermetallics also finds, with a wide scatter. That changes its energy above the hull only where elemental Sn is a competing phase.", "r²SCAN can give a metal moments that are too large, or that the real one lacks, and can choose the wrong order."], "values": {"formation_energy_eV_per_atom": -0.378, "energy_above_hull_meV_per_atom": 19, "cohesive_energy_eV_per_atom": 5.48, "band_gap_eV": 0.0, "states_at_fermi_level_per_eV_per_atom": 0.67, "unenhanced_sommerfeld_coefficient_mJ_per_K2_per_mol_of_atoms": 1.58, "density_g_per_cm3": 9.39, "volume_Å3_per_atom": 21.65, "magnetic_order": "ferromagnetic", "kind_of_order_is_decided_in_this_method": true, "net_moment_μB_per_formula_unit": 2.77, "formation_energy_with_spin_orbit_eV_per_atom": -0.381, "band_gap_with_spin_orbit_eV": 0.0, "states_at_fermi_level_with_spin_orbit_per_eV_per_atom": 0.69, "dimensions_of_bonding": 3, "is_polar": false, "nearest_neighbours_Å": {"Hf–Mn": 2.64, "Hf–Sn": 3.0, "Zr–Sn": 3.03}, "neighbours": {"Hf": "2 Mn at 2.64 Å (91° apart), 2 Sn at 3.00 Å, 4 Hf (2 at 3.20 and 2 at 3.78 Å) and 6 Zr (4 at 3.27 and 2 at 3.39 Å)", "Zr": "4 Sn at 3.03 Å, 1 Mn at 3.06 Å, 6 Hf (4 at 3.27 and 2 at 3.39 Å) and 2 Zr at 3.78 Å", "Mn": "6 Hf at 2.64 Å and 3 Zr at 3.06 Å", "Sn": "3 Hf at 3.00 Å and 6 Zr at 3.03 Å"}, "shortest_distances_of_other_pairs_Å": {"Mn–Mn": 3.78, "Sn–Sn": 3.78}, "lowest_mixture_of_other_formulas": [{"formula": "Zr5Sn3", "space_group": "P6_3/mcm", "share_of_atoms": 0.474, "formation_energy_eV_per_atom": -0.633, "structure_is_from": "the Materials Project"}, {"formula": "Hf", "share_of_atoms": 0.241}, {"formula": "HfMn2", "space_group": "P6_3/mmc", "share_of_atoms": 0.167, "formation_energy_eV_per_atom": -0.192, "structure_is_from": "the Materials Project"}, {"formula": "Hf5Zr5Sn6", "space_group": "Amm2", "share_of_atoms": 0.118, "formation_energy_eV_per_atom": -0.545, "structure_is_from": "Alexandria"}], "energy_above_that_mixture_meV_per_atom": 19}, "structure": {"cell": {"a": 7.719, "c": 3.775}, "sites": [["Hf", "3f", 0.2395, 0, 0], ["Zr", "3g", 0.6039, 0, 0.5], ["Mn", "1b", 0, 0, 0.5], ["Sn", "2c", "1/3", "2/3", 0]], "relaxed_in": "r²SCAN", "before_relaxation": {"source": "a calculated one from the Open Quantum Materials Database", "space_group": "P-62m", "cell": {"a": 7.962, "c": 3.481}, "sites": [["Hf", "3f", 0.2396, 0, 0], ["Zr", "3g", 0.6129, 0, 0.5], ["Mn", "1b", 0, 0, 0.5], ["Sn", "2c", "1/3", "2/3", 0]]}}, "notes_on_the_results": {"notes": ["The formation energy is relative to hcp Hf, ω-Zr (lower in r²SCAN than its usual form), antiferromagnetic δ-Mn (lower in r²SCAN than its usual form) and grey Sn."]}, "run_times": {"relaxation_and_ground_state": ["The learned potential PET-OMat, first guess at the structure, which DFT may not use (9 atoms): 7 s on 4 vCPUs (Intel Xeon).", "r²SCAN single point, 10 runs: from 16 s (9 atoms, 250 k-points, light settings) to 81 s (9 atoms, 624 k-points, spin-polarised) on 4 vCPUs, summing to 6.5 min.", "r²SCAN single point, 8 runs (spin-polarised): from 17 s (18 atoms, 5×5×5 k-mesh, light settings) to 3.1 min (36 atoms, 156 k-points) on 16 vCPUs, summing to 11 min.", "r²SCAN relaxation, 3 runs (spin-polarised): from 10 s (9 atoms, 250 k-points, 4 steps) to 2.0 min (18 atoms, 312 k-points, 4 steps) on 16 vCPUs (AMD EPYC), summing to 2.6 min.", "r²SCAN single point with band energies (9 atoms, 624 k-points, bands at 128 k-points, spin-polarised): 32 s on 16 vCPUs (AMD EPYC).", "r²SCAN single point with density of states (9 atoms, 128 k-points, 1,024-point k-mesh for the density of states, spin-polarised): 16 s on 16 vCPUs (AMD EPYC).", "r²SCAN+SOC single point with density of states (9 atoms, 128 k-points, 1,024-point k-mesh for the density of states): 37 s on 16 vCPUs (AMD EPYC).", "Together these used 4.3 vCPU-hours."]}}